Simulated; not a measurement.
{"formula": "Nd3Te4", "space_group": "I-43d", "property": "shifts of the vibrations at Γ with pressure", "method": {"name": "harmonic modes at Γ, from force constants by displacements in r²SCAN+rVV10, in cells with 2% less and more volume, with the shape and atoms relaxed", "program": "Our DFT code, with our own scripts for the modes and their slopes", "known_error": "In our only test on a metal, Sb, the slope was nearly twice the measured one, while in 14 insulators without moments, half of 62 measured slopes, all under 10 cm⁻¹ per GPa, were met within 0.4."}, "notes": ["A Grüneisen parameter is −d ln ν/d ln V, and a slope is that times the frequency over the bulk modulus, both at zero pressure and 0 K.", "Under 50 cm⁻¹ neither a Grüneisen parameter nor a slope counts as a value, since a small error in the forces can change them much.", "In our tests, two codes' Grüneisen parameters differed by up to 0.15 for lines above 170 cm⁻¹, and mostly by up to 0.4 for those from 90 to 150, and none under 90 was compared. For a line near 90 cm⁻¹ that pressure softens fast, they were −5.9 and −4.4.", "In our tests on 20 non-magnetic metals in r²SCAN, 1.5 times the k-points along each axis changed the highest line's Grüneisen parameter by 3% or less in 18, and by 10 and 14% in the other two.", "The k-points can move a metal's low modes far: in our tests a denser mesh raised one by half in one metal, and made a large imaginary one real in another.", "Our tests of these vibrations against measurement had no crystal with a partly filled 4f shell in the core.", "The values leave out spin–orbit coupling.", "The remaining notes are on the crystal's structure and ground state.", "Nd is calculated as trivalent, with its 4f electrons held in the core, so their moment and levels are left out. Its PAW file is pslibrary's, regenerated with an added f projector that was set by agreement with VASP.", "The ground state's values with spin–orbit coupling are our DFT code's without it, plus the changes that VASP finds in r²SCAN, since our DFT code can't add it with our PAW files that hold 4f electrons in the core."], "caution": "Some of these results are doubtful; see the notes after them.", "structure": {"cell": {"a": 9.501}, "sites": [["Nd", "12a", 0.375, 0, 0.25], ["Te", "16c", 0.0743, 0.0743, 0.0743]], "relaxed_in": "r²SCAN+rVV10", "starting_structure": "a measured one from the Crystallography Open Database"}, "values": {"highest_mode_slope_cm-1_per_GPa": 3.5, "highest_mode_gruneisen_parameter": 1.6, "least_gruneisen_parameter_of_modes_from_50_cm-1": 1.0, "modes": [{"frequency_cm-1": 39, "symmetry": "E", "allowed_in": "Raman", "gruneisen_parameter": null, "slope_cm-1_per_GPa": null, "kinetic_energy_and_motion": "Nd 97%"}, {"frequency_cm-1": 61, "symmetry": "T1", "allowed_in": "neither Raman nor infrared", "gruneisen_parameter": 2.2, "slope_cm-1_per_GPa": 2.3, "kinetic_energy_and_motion": "Te 51%, Nd 49%"}, {"frequency_cm-1": 62, "symmetry": "T2", "allowed_in": "Raman and infrared", "gruneisen_parameter": 5.8, "slope_cm-1_per_GPa": 6.1, "kinetic_energy_and_motion": "Nd 72%, Te 28%"}, {"frequency_cm-1": 67, "symmetry": "T2", "allowed_in": "Raman and infrared", "gruneisen_parameter": 3.2, "slope_cm-1_per_GPa": 3.6, "kinetic_energy_and_motion": "Te 51%, Nd 49%"}, {"frequency_cm-1": 67, "symmetry": "T1", "allowed_in": "neither Raman nor infrared", "gruneisen_parameter": 1.0, "slope_cm-1_per_GPa": 1.1, "kinetic_energy_and_motion": "Te 55%, Nd 45%"}, {"frequency_cm-1": 70, "symmetry": "A2", "allowed_in": "neither Raman nor infrared", "gruneisen_parameter": 2.1, "slope_cm-1_per_GPa": 2.5, "kinetic_energy_and_motion": "Nd 86%"}, {"frequency_cm-1": 95, "symmetry": "A1", "allowed_in": "Raman", "gruneisen_parameter": 2.2, "slope_cm-1_per_GPa": 3.6, "kinetic_energy_and_motion": "Te 100%"}, {"frequency_cm-1": 105, "symmetry": "T2", "allowed_in": "Raman and infrared", "gruneisen_parameter": 1.6, "slope_cm-1_per_GPa": 2.9, "kinetic_energy_and_motion": "Te 59%, Nd 41%"}, {"frequency_cm-1": 109, "symmetry": "T1", "allowed_in": "neither Raman nor infrared", "gruneisen_parameter": 1.5, "slope_cm-1_per_GPa": 2.8, "kinetic_energy_and_motion": "Te 63%, Nd 37%"}, {"frequency_cm-1": 119, "symmetry": "T2", "allowed_in": "Raman and infrared", "gruneisen_parameter": 1.6, "slope_cm-1_per_GPa": 3.2, "kinetic_energy_and_motion": "Te 70%, Nd 30%"}, {"frequency_cm-1": 123, "symmetry": "E", "allowed_in": "Raman", "gruneisen_parameter": 1.6, "slope_cm-1_per_GPa": 3.4, "kinetic_energy_and_motion": "Te 100%"}, {"frequency_cm-1": 124, "symmetry": "T1", "allowed_in": "neither Raman nor infrared", "gruneisen_parameter": 2.3, "slope_cm-1_per_GPa": 4.8, "kinetic_energy_and_motion": "Te 51%, Nd 49%; stretches Nd–Te"}, {"frequency_cm-1": 127, "symmetry": "A2", "allowed_in": "neither Raman nor infrared", "gruneisen_parameter": 2.3, "slope_cm-1_per_GPa": 4.9, "kinetic_energy_and_motion": "Te 86%; stretches Nd–Te"}, {"frequency_cm-1": 128, "symmetry": "T2", "allowed_in": "Raman and infrared", "gruneisen_parameter": 2.0, "slope_cm-1_per_GPa": 4.4, "kinetic_energy_and_motion": "Nd 62%, Te 38%; stretches Nd–Te"}, {"frequency_cm-1": 130, "symmetry": "T1", "allowed_in": "neither Raman nor infrared", "gruneisen_parameter": 1.8, "slope_cm-1_per_GPa": 4.0, "kinetic_energy_and_motion": "Te 81%, Nd 19%; stretches Nd–Te"}, {"frequency_cm-1": 134, "symmetry": "E", "allowed_in": "Raman", "gruneisen_parameter": 1.6, "slope_cm-1_per_GPa": 3.5, "kinetic_energy_and_motion": "Te 97%"}], "bulk_modulus_GPa": 59}, "ground_state": {"method": "r²SCAN+rVV10", "program": "our DFT code", "energy_above_hull_meV_per_atom": 41, "magnetic_order_without_4f_moments": "none"}, "notes_on_the_results": {"notes": ["If it's really a metal, free electrons largely hide the infrared lines.", "A separate calculation of its harmonic spectrum, by frozen waves, found no imaginary mode at its own wavevectors."]}, "run_times": {"this_property": ["Our DFT code, r²SCAN+rVV10 relaxation in a fixed cell, 3 runs (14 atoms, 6×6×6 k-mesh, 3 steps): 26 to 40 s each on 16 vCPUs (Intel Xeon), summing to 1.7 min.", "Our DFT code, r²SCAN+rVV10 finite-difference Γ-point phonons with their ground state, 3 runs (14 atoms, 6×6×6 k-mesh): 7.1 to 7.5 min each on 16 vCPUs (Intel Xeon), summing to 22 min.", "Together these used 6.3 vCPU-hours."]}}